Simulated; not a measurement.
{"series": "Reductive elimination of H–NH2 from MH3(NH2), in the gas", "what_changes": "the central atom, M", "about": "These values are gathered from the members' own records, and the series may have further members that aren't given here. A pair of members is compared in the methods that have both. The methods disagree on it if two put it in opposite orders, each by more than any stated margin, and it's otherwise too close to tell if one is within that margin. Signs are counted likewise. A percentage is null where the mean size is within the margin. Agreement between methods doesn't show that they're right.", "quantities": [{"quantity": "the reaction's enthalpy at 298 K, in kJ/mol", "methods_and_checks": ["Single points, in Gaussian bases, on PBE0-D3(BJ) structures, with shared vibrational and spin–orbit terms. CCSD(T) is in a triple-zeta basis, with MP2's correction to quadruple zeta. A member may never have been made. The check that follows covers only the members that are marked as within it. On 16 measured enthalpies of reductive elimination (of H2, CH4, SiH4 or a halogen, mostly from groups 13 and 14), ωB97M-V is off by a mean of 11 kJ/mol (3.7%), and passes the marks that were set beforehand."], "members": [{"member": "SiH3(NH2)", "ωB97M-V": 265.4, "PBE0-D3(BJ)": 276.5, "r²SCAN-D4": 286.6, "ωB97M(2)": 270.0, "CCSD(T)": 266.9}, {"member": "GeH3(NH2)", "ωB97M-V": 136.5, "PBE0-D3(BJ)": 148.9, "r²SCAN-D4": 157.7, "ωB97M(2)": 148.5, "CCSD(T)": 143.4}, {"member": "SnH3(NH2)", "ωB97M-V": 65.6, "PBE0-D3(BJ)": 68.1, "r²SCAN-D4": 74.5, "ωB97M(2)": 69.9, "CCSD(T)": 62.6}], "agreement": {"margin": 4.0, "all methods": {"on_each_member's_sign": {"agree": 3, "disagree": 0}, "on_each_pair's_order": {"agree": 3, "disagree": 0}}, "PBE0-D3(BJ) against ωB97M-V": {"on_each_member's_sign": {"agree": 3, "disagree": 0}, "on_each_pair's_order": {"agree": 3, "disagree": 0}, "mean_difference": 8.67, "mean_absolute_difference_as_percent_of_the_mean_size": 5.6, "mean_absolute_difference_in_changes_between_members_as_percent_of_their_mean_size": 5.0}, "r²SCAN-D4 against ωB97M-V": {"on_each_member's_sign": {"agree": 3, "disagree": 0}, "on_each_pair's_order": {"agree": 3, "disagree": 0}, "mean_difference": 17.1, "mean_absolute_difference_as_percent_of_the_mean_size": 11.0, "mean_absolute_difference_in_changes_between_members_as_percent_of_their_mean_size": 6.2}, "ωB97M(2) against ωB97M-V": {"on_each_member's_sign": {"agree": 3, "disagree": 0}, "on_each_pair's_order": {"agree": 3, "disagree": 0}, "mean_difference": 6.97, "mean_absolute_difference_as_percent_of_the_mean_size": 4.5, "mean_absolute_difference_in_changes_between_members_as_percent_of_their_mean_size": 3.9}, "CCSD(T) against ωB97M-V": {"on_each_member's_sign": {"agree": 3, "disagree": 0}, "on_each_pair's_order": {"agree": 3, "disagree": 0}, "mean_difference": 1.8, "mean_absolute_difference_as_percent_of_the_mean_size": 2.4, "mean_absolute_difference_in_changes_between_members_as_percent_of_their_mean_size": 5.0}}}, {"quantity": "the saddle point's enthalpy over the separate reactants at 298 K, in kJ/mol", "methods_and_checks": ["Single points, in Gaussian bases, on PBE0-D3(BJ) structures, with shared vibrational and spin–orbit terms. CCSD(T) is in a triple-zeta basis, with MP2's correction to quadruple zeta. A member may never have been made. The check that follows covers only the members that are marked as within it. A check on 9 measured activation energies (of β-hydride elimination from alkyls of B, Al and Ga, and of the decay of SiH4, Si2H6 and GeH4) missed its marks, as only 5 gave a saddle in PBE0. With ωB97M-V added for such saddles, 9 of the same cases give one, and ωB97M-V is off by a mean of 10 kJ/mol (6.3%), and most on Si2H6, whose saddle lies under its products. Its changes between like molecules are 83% off, and too few are clear for a verdict."], "members": [{"member": "SiH3(NH2)", "ωB97M-V": 301.1, "PBE0-D3(BJ)": 286.2, "r²SCAN-D4": 283.9, "ωB97M(2)": 307.9, "CCSD(T)": 305.2}, {"member": "GeH3(NH2)", "ωB97M-V": 238.3, "PBE0-D3(BJ)": 226.8, "r²SCAN-D4": 220.1, "ωB97M(2)": 244.9, "CCSD(T)": 240.4}, {"member": "SnH3(NH2)", "ωB97M-V": 209.1, "PBE0-D3(BJ)": 193.7, "r²SCAN-D4": 185.2, "ωB97M(2)": 211.4, "CCSD(T)": 204.4}], "agreement": {"margin": 4.0, "all methods": {"on_each_member's_sign": {"agree": 3, "disagree": 0}, "on_each_pair's_order": {"agree": 3, "disagree": 0}}, "PBE0-D3(BJ) against ωB97M-V": {"on_each_member's_sign": {"agree": 3, "disagree": 0}, "on_each_pair's_order": {"agree": 3, "disagree": 0}, "mean_difference": -13.9, "mean_absolute_difference_as_percent_of_the_mean_size": 5.6, "mean_absolute_difference_in_changes_between_members_as_percent_of_their_mean_size": 4.2}, "r²SCAN-D4 against ωB97M-V": {"on_each_member's_sign": {"agree": 3, "disagree": 0}, "on_each_pair's_order": {"agree": 3, "disagree": 0}, "mean_difference": -19.8, "mean_absolute_difference_as_percent_of_the_mean_size": 7.9, "mean_absolute_difference_in_changes_between_members_as_percent_of_their_mean_size": 7.3}, "ωB97M(2) against ωB97M-V": {"on_each_member's_sign": {"agree": 3, "disagree": 0}, "on_each_pair's_order": {"agree": 3, "disagree": 0}, "mean_difference": 5.23, "mean_absolute_difference_as_percent_of_the_mean_size": 2.1, "mean_absolute_difference_in_changes_between_members_as_percent_of_their_mean_size": 4.9}, "CCSD(T) against ωB97M-V": {"on_each_member's_sign": {"agree": 3, "disagree": 0}, "on_each_pair's_order": {"agree": 3, "disagree": 0}, "mean_difference": 0.5, "mean_absolute_difference_as_percent_of_the_mean_size": 1.5, "mean_absolute_difference_in_changes_between_members_as_percent_of_their_mean_size": 9.6}}}]}